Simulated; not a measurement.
{"formula": "CoRhPt2", "space_group": "Cmmm", "property": "magnetic ground state among collinear orders", "method": {"name": "r²SCAN", "program": "dft", "known_error": "On metals of V to Ni other than oxides and halides in our tests, it told rightly whether a magnet has a net moment or is an antiferromagnet in 82 of 96, made strong magnets' net moments 14% too large on average, and gave moments to 13 of 22 that have no magnetic order. Its competing phases and elements may have used any of our builds. Put on one zero, their energies agreed within 0.13 meV per atom in nine of ten, but about one magnetic run in fifty ended in another state."}, "notes": ["The moments are spins alone, and a site's is that within a sphere whose radius is about 0.4 of its atom's shortest bond.", "The values with spin–orbit coupling rest on a further run, with no atom moved and the spins started along c. All the others leave it out.", "Moments that are too large can reverse the polarisation's sign, as they do in iron.", "r²SCAN puts the magnetic metals Cr, Fe and Co too low in energy beside many of their compounds, so one that has been made can seem unstable, most of all where that element is among its competing phases.", "In our tests r²SCAN made most magnetic metals' net moments too large, a few by over half. A weak moment can be several times too large, and even a large one may not be real."], "caution": "Some of these results are doubtful; see the notes after them.", "structure": {"cell": {"a": 5.388, "b": 7.7, "c": 2.705}, "sites": [["Co", "2a", 0, 0, 0], ["Rh", "2b", 0.5, 0, 0], ["Pt", "4f", 0.25, 0.25, 0.5]], "relaxed_in": "r²SCAN", "starting_structure": "a calculated one from the Alexandria database"}, "values": {"magnetic_order": "ferromagnetic", "kind_of_order_is_decided_in_this_method": true, "net_moment_μB_per_formula_unit": 3.22, "magnetisation_T": 0.67, "site_moments_μB": {"Co": 2.27, "Rh": 0.5, "Pt": 0.31}, "spin_polarisation_at_fermi_level_percent": -20, "with_spin_orbit": {"sizes_of_spin_moments_μB": {"Co": 2.23, "Rh": 0.38, "Pt": 0.28}, "net_spin_moment_μB_per_formula_unit": 3.03}, "without_it_on_the_same_k_points": {"sizes_of_spin_moments_μB": {"Co": 2.26, "Rh": 0.5, "Pt": 0.31}, "net_spin_moment_μB_per_formula_unit": 3.21}, "list_of_orders": [{"order": "parallel spins", "energy_meV_per_magnetic_atom": 0}, {"order": "spins opposed in none of the Co–Co pairs at 2.70 Å and half at 4.70 Å", "energy_meV_per_magnetic_atom": 23}, {"order": "spins opposed in none of the Co–Co pairs at 2.70 Å and 1/4 at 4.70 Å", "energy_meV_per_magnetic_atom": 44}, {"order": "spins opposed in none of the Co–Co pairs at 2.70 Å and all at 4.70 Å", "energy_meV_per_magnetic_atom": 54}, {"order": "spins opposed in all of the Co–Co pairs at 2.70 Å and half at 4.70 Å", "energy_meV_per_magnetic_atom": 102}]}, "ground_state": {"method": "r²SCAN", "program": "dft", "energy_above_hull_meV_per_atom": 8}, "notes_on_the_results": {"notes": ["By their coarse meshes of k-points, the list's energies can be several meV off.", "The polarisation is averaged over about 0.1 eV, and is negative since it favours the minority spin.", "This is the lowest state found from 12 collinear starts. The list's distances and energies, per Co, are from rougher runs with fewer k-points, on the structure relaxed from parallel spins. With the two compared states relaxed and with the full k-points, the best other state lies 23 meV per Co higher. The list leaves out further states, from +76 up."]}}